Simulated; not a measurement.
{"material": "amorphous Zn₆₀Ga₁₅Sn₁₄In₁₁ oxide", "nominal_atomic_percent": {"Ga": 6.61, "In": 4.85, "O": 55.95, "Sn": 6.17, "Zn": 26.43}, "how_its_cells_were_made": "The learned potential PET-MAD-S 1.6 cooled 6 melts of about 101 atoms (starting temperature 2400 to 2800 K) at 53 to 61 K/ps, with its pressure corrected to DFT's, to 45% of their starting temperature, and then to 300 K in a few ps. VASP, in r²SCAN+rVV10 without spin, then relaxed each glass's atoms and volume at 0 K. Springs kept the hot anions from pairing. So fast a quench leaves more disorder than a real glass has, and the composition may really crystallise or unmix.", "cell": "Number 3 of 6. One cell's values scatter about the glass's.", "atoms_in_the_cell": {"Ga": 6, "In": 4, "O": 55, "Sn": 7, "Zn": 26}, "structure": {"method": "A learned potential's quench, last relaxed in r²SCAN+rVV10 by our DFT code.", "cubic_cell_side_angstrom": 10.566, "positions_angstrom": {"Ga": [[5.66, 9.39, 5.13], [4.04, 10.03, 0.02], [4.64, 6.37, 9.24], [9.72, 2.42, 0.43], [6.42, 9.58, 2.1], [2.88, 0.08, 6.96]], "In": [[2.84, 5.31, 3.93], [6.26, 9.53, 8.24], [1.34, 5.14, 1.0], [3.11, 2.49, 1.28]], "O": [[8.11, 2.16, 10.09], [8.42, 7.7, 6.32], [5.65, 7.92, 9.5], [2.05, 3.85, 2.61], [4.56, 0.19, 7.67], [5.71, 0.05, 10.18], [10.13, 0.35, 0.96], [7.14, 10.35, 5.99], [0.3, 7.0, 7.61], [7.04, 0.73, 1.95], [6.89, 8.83, 3.78], [3.09, 6.62, 8.26], [6.14, 2.87, 7.02], [0.64, 4.36, 7.76], [5.51, 3.0, 9.7], [8.88, 7.4, 9.48], [9.12, 1.9, 6.81], [1.12, 6.62, 4.99], [5.67, 8.23, 6.67], [6.12, 5.42, 5.37], [4.52, 9.33, 1.81], [4.42, 5.89, 0.44], [0.65, 2.78, 5.0], [2.31, 3.67, 10.34], [0.31, 9.33, 9.31], [9.23, 4.74, 4.95], [2.37, 1.05, 2.66], [5.03, 0.32, 4.06], [10.04, 4.34, 10.54], [2.38, 8.86, 7.11], [4.02, 8.5, 4.65], [10.35, 5.61, 2.4], [2.45, 6.58, 2.35], [9.41, 7.88, 3.79], [5.62, 5.44, 7.98], [1.57, 1.17, 7.59], [5.17, 2.85, 1.79], [9.48, 0.35, 3.99], [7.17, 5.48, 2.6], [7.16, 2.6, 4.26], [0.15, 1.93, 9.5], [2.91, 0.91, 10.4], [0.92, 6.54, 10.14], [2.95, 8.61, 10.34], [3.41, 5.69, 5.87], [8.23, 9.99, 8.8], [8.49, 4.92, 7.84], [9.34, 2.97, 2.15], [1.41, 9.11, 3.39], [3.45, 3.26, 7.56], [7.63, 8.47, 1.2], [4.02, 3.41, 4.6], [2.45, 0.39, 5.21], [7.29, 5.15, 10.56], [10.29, 9.66, 6.2]], "Sn": [[8.65, 9.34, 5.0], [3.26, 10.0, 3.56], [9.92, 5.72, 9.02], [1.69, 7.93, 8.9], [4.83, 4.28, 6.38], [1.74, 2.9, 8.58], [6.37, 1.79, 0.4]], "Zn": [[9.6, 3.76, 6.58], [9.71, 6.53, 5.39], [0.35, 0.03, 2.68], [6.97, 4.13, 8.83], [2.39, 2.27, 4.45], [7.33, 1.75, 6.01], [1.07, 0.28, 10.16], [1.68, 5.73, 6.81], [4.83, 1.99, 8.23], [8.73, 4.91, 1.42], [9.01, 1.18, 8.55], [3.85, 7.56, 6.47], [10.47, 3.92, 3.59], [5.81, 4.81, 1.24], [7.87, 7.23, 2.82], [0.63, 7.28, 3.05], [0.15, 1.07, 5.88], [7.41, 4.53, 4.3], [8.36, 1.62, 3.12], [1.21, 8.6, 5.47], [5.35, 2.21, 3.72], [7.19, 7.1, 10.34], [9.47, 8.63, 7.85], [9.12, 9.3, 10.54], [3.7, 7.49, 1.25], [6.9, 6.54, 6.75]]}}, "density": {"method": "The volume that VASP's r²SCAN+rVV10 gave after the learned potential's quench.", "known_error": "It was 4% from the measured density (root mean square) in 45 oxide glasses and dense films.", "g_per_cm3": 6.04}, "thermal_conductivity": {"method": "Calculated by the harmonic theory of Allen and Feldman, in r²SCAN+rVV10 without spin, by our plane-wave PAW DFT code. That relaxed the cell's atoms again at its volume, to 0.003 eV/Å, and found its force constants by perturbation theory, at 500 eV and Γ. They were interpolated to 4×4×4 wavevectors, with the long-ranged forces of the Born charges. A mode's diffusivity sums its couplings to the others by the heat flux, and we gave that sum's delta function a Gaussian's standard deviation of 0.99 meV, which is four spacings of the lower half of the modes. The modes have Bose–Einstein statistics, and the structure is frozen at every temperature. Anharmonicity, the long free paths of sound waves, any electrons' heat and a film's interfaces are left out.", "known_error": "It usually reads low, and it failed its check on films. For about 55 bulk oxide glasses at room temperature, it gave a median 0.8 of the measured value, and 0.65 to 1.1 for eight in ten. About a quarter of those were measured as diffusivities, which we multiplied by our own heat capacities. For 19 oxide and nitride films the median was 0.8 too, but that range was 0.5 to 1.6, and it predicted the changes between one laboratory's films no better than assuming none. In–Zn and In–Ga–Zn oxides read 0.45 to 0.75, and no oxide of Hf or Zr could be checked. Other temperatures are nearly unchecked, and the cold values can be much lower still, as Si₃N₄'s was at 100 K.", "at_300_k_w_per_m_k": 0.818, "along_x_y_and_z_at_300_k_w_per_m_k": [0.839, 0.824, 0.791], "by_temperature_w_per_m_k": {"100 K": 0.468, "150 K": 0.612, "200 K": 0.708, "250 K": 0.774, "300 K": 0.818, "400 K": 0.872, "500 K": 0.901, "600 K": 0.918}}, "dielectric_response": {"method": "Perturbation theory in r²SCAN+rVV10 by our DFT code, on a shifted 2×2×2 mesh, with the ions' part from the harmonic modes at Γ. One soft mode can dominate that part in a cell.", "known_error": "These weren't themselves checked against measurements. In 356 oxide cells both constants were a median 2% above those of a method in VASP, whose static constant erred by about 25% against measured oxides. That one was 1.6 to 1.8 times too high for five of nine films with much La or Zr, and only 0.4 to 0.6 of the four highest measured constants, those of Nb₂O₅, SrTa₂O₆, LaLuO₃ and a bismuth borate.", "electronic_dielectric_constant": 4.24, "static_dielectric_constant": 13.8, "mean_born_charges_e": {"Ga": 2.92, "In": 3.25, "O": -2.08, "Sn": 3.94, "Zn": 2.16}}, "run_times": ["r²SCAN+rVV10 relaxation, perturbation theory with a field and Allen–Feldman sums in our DFT code (98 atoms): 518 s on 16 vCPUs (AMD EPYC)."]}